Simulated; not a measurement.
{"material": "amorphous SiO₂/largely crystalline HfO₂ with an oxide layer of 50% Nb and 50% Ta", "family": "dipole layers between amorphous silica and largely crystalline hafnia", "design": {"dopant": "Nb", "codopant": "Ta", "share": 50}, "added_cations_1e14_per_cm2": {"Nb": 3.63, "Ta": 3.63}, "method": "Learned potentials made this structure. NEP89 quenched the two films, and PET-MAD relaxed them, and then, with every mass set to 25 u, melted the middle of the stack at 5000 K, held it at 3200 K for 4.5 ps, cooled it to 1400 K in 9 ps and then to 100 K, and relaxed it. r²SCAN at 500 eV (PAW, Γ point, dipole correction) then relaxed it for up to 12 steps, towards 0.12 eV/Å. Atoms tagged 0 stayed where the potentials put them, and those tagged 2 moved as one body. The undoped stacks' and crystalline oxides' values were calculated beforehand in the DFT code, with the same PAW files. A threshold shift is the vacuum step of a blank, which is the same stack with a layer of HfO₂, less this stack's.", "check_against_measurements": "This method missed its check: for six elements, differences between mean shifts were 0.32 V off, where 0.25 was allowed and predicting no change gives 0.44. That supports a large change's direction, and not its size. The other quantities are unchecked. No measured shift was compared for Nb.", "limits": "There is no silicon channel, gate metal or fixed charge, and the layer was put at the interface by hand. The potentials have no explicit long-range electrostatics. PET-MAD's energies favour large dipoles more than r²SCAN's do, so it probably exaggerates differences between layers. The slab's free faces can set its gap. The melt's height is fixed by an assumed volume for each oxide, which the added thickness mostly repeats.", "note": "This is one small glass. Its step scatters from glass to glass by 0.6 to 1.2 V, depending on the layer, so only the mean of many is a prediction. A state's shares are as the DFT code divides it among the atoms, and another division would give other shares.", "zero_of_the_shifts": "The blank only adds HfO₂ to HfO₂, which should shift nothing, yet its vacuum step lies 0.26 ± 0.05 V from that of the stack with no layer, for an unknown cause. So the zero of these shifts is unsure by about that much, and those from the blank were mostly more negative than the measured ones. This layer's mean shift is negative from the blank and positive from the stack with no layer, so the calculation doesn't show which way it moves a threshold.", "threshold_shift_of_all_cells_V": {"mean": -0.201, "standard_error": 0.067, "cells": 128, "mean_from_the_stack_with_no_layer": 0.063}, "r2SCAN": {"vacuum_step_hafnia_less_silica_eV": -2.05, "slab_gap_eV": 3.228, "highest_filled_state_shares": {"O": 0.93, "Si": 0.0, "Hf": 0.06, "Nb": 0.0, "Ta": 0.01}, "lowest_empty_state_shares": {"O": 0.3, "Si": 0.0, "Hf": 0.04, "Nb": 0.64, "Ta": 0.02}, "threshold_shift_V": 0.39, "largest_force_left_eV_per_angstrom": 0.095, "dopants": {"Nb": {"effective_coordination_number": 4.53, "oxygen_bond_angstrom": 1.903, "share_of_its_oxygens_on_Si": 0.18, "share_of_its_oxygens_on_Hf": 0.41}, "Ta": {"effective_coordination_number": 5.36, "oxygen_bond_angstrom": 1.968, "share_of_its_oxygens_on_Si": 0.0, "share_of_its_oxygens_on_Hf": 0.73}}, "Si_O_Si_bridges": 46, "oxygens_on_one_Si": 4, "O_O_bonds": 0}, "structure_from_the_learned_potentials": {"cell_angstrom": [10.5, 10.5, 30.0], "elements": "O O O O O O Si O O O O Si O Si O O O O O O Si Si O O O Si O O Si Si O O Si O O O Si Si O O O Si O Si O Si O O O O O Si Si Si O O Si Si O Si O Si O Si O O O Si O O O Si O Hf Hf O O Hf O Hf Hf O O Hf O O Hf O O O O O Hf Hf Hf O O O O O O Hf O Hf O O O Hf O Hf O Hf Hf Hf O O Hf O O O O O O Hf O O O O O O O O Hf O O O Hf Hf O O Hf Hf O O O O Nb Ta O O Nb Nb Ta O O O O Ta O Nb Ta O O O O O O O O O O O", "tags": "0111001010010010101010111001010000101100101101000110011100100100110111011222112211222222211111112221222212221112211111212111122211211221212221111111111111111111111111111111", "positions_angstrom": [[5.513, 0.102, 5.682], [9.761, 0.662, 10.037], [9.356, 5.259, 17.786], [6.29, 6.945, 10.31], [1.048, 9.253, 6.446], [4.401, 6.578, 8.571], [4.333, 3.514, 9.881], [0.268, 1.223, 5.641], [5.459, 0.309, 12.504], [9.171, 1.807, 7.627], [7.974, 6.078, 5.513], [4.667, 1.704, 12.43], [6.774, 4.021, 6.491], [9.333, 6.546, 8.255], [8.192, 0.344, 12.148], [2.059, 8.61, 8.76], [9.622, 8.848, 11.393], [5.366, 3.629, 8.573], [9.506, 6.694, 9.863], [2.837, 3.448, 9.133], [5.126, 7.659, 9.475], [8.251, 4.642, 6.292], [4.351, 4.679, 11.064], [7.874, 6.326, 12.24], [5.517, 2.634, 13.442], [6.03, 10.327, 8.696], [4.247, 4.987, 6.528], [6.521, 0.036, 10.193], [10.263, 1.562, 8.78], [2.452, 8.655, 10.316], [8.074, 7.434, 7.7], [4.642, 2.486, 6.274], [9.298, 1.867, 6.007], [9.106, 3.44, 5.57], [0.389, 0.456, 12.463], [2.879, 0.58, 6.181], [6.744, 10.209, 11.771], [1.291, 5.396, 12.42], [4.71, 0.629, 8.156], [7.489, 8.835, 5.586], [3.094, 1.378, 12.931], [4.408, 0.924, 6.566], [1.345, 7.63, 10.863], [1.889, 0.825, 11.928], [7.22, 0.104, 7.643], [4.111, 5.402, 12.54], [5.75, 8.758, 8.459], [9.016, 5.047, 7.681], [2.831, 7.26, 6.625], [1.68, 2.101, 11.002], [2.378, 10.099, 11.007], [1.318, 0.357, 6.562], [1.547, 7.996, 7.352], [1.494, 3.368, 10.065], [10.416, 6.346, 12.399], [1.244, 4.657, 10.98], [7.268, 7.373, 6.267], [4.265, 6.544, 6.949], [6.736, 8.663, 12.194], [5.257, 3.793, 6.96], [1.049, 0.831, 8.099], [6.522, 7.103, 11.898], [5.643, 7.14, 6.306], [7.098, 10.354, 6.031], [4.627, 2.216, 10.858], [4.01, 8.24, 10.498], [0.276, 7.023, 7.635], [9.643, 10.48, 11.521], [2.701, 6.177, 12.472], [0.186, 3.072, 9.189], [8.124, 0.929, 5.369], [10.275, 7.408, 11.106], [9.074, 9.978, 20.964], [0.397, 1.888, 24.2], [0.398, 7.143, 24.198], [5.65, 3.041, 24.622], [9.57, 6.18, 15.15], [2.31, 3.399, 18.93], [9.151, 8.293, 24.623], [9.148, 9.728, 23.094], [2.05, 8.703, 19.34], [3.36, 7.252, 18.624], [2.142, 8.29, 24.624], [7.397, 7.144, 24.203], [7.397, 0.639, 22.614], [3.897, 0.639, 22.612], [2.148, 4.477, 23.102], [5.648, 8.292, 24.631], [9.148, 5.85, 24.572], [5.548, 4.76, 21.003], [5.676, 2.095, 20.793], [7.306, 4.8, 19.148], [3.956, 0.845, 17.059], [3.484, 6.043, 16.989], [7.254, 6.375, 20.533], [0.476, 4.193, 19.212], [7.401, 3.365, 22.807], [3.898, 5.89, 22.616], [0.401, 5.882, 22.619], [3.937, 4.473, 13.911], [0.399, 3.356, 22.809], [3.897, 7.141, 24.203], [5.645, 0.601, 24.568], [2.146, 9.726, 23.093], [0.358, 9.984, 19.08], [0.397, 8.606, 22.8], [2.15, 5.848, 24.573], [5.649, 4.481, 23.097], [2.099, 7.326, 20.836], [3.996, 0.752, 20.448], [5.496, 7.243, 20.709], [5.647, 9.729, 23.099], [9.151, 4.479, 23.1], [5.644, 3.558, 19.426], [5.695, 10.131, 20.876], [2.206, 4.754, 20.904], [0.394, 0.859, 20.564], [3.473, 10.143, 18.755], [2.146, 3.038, 24.63], [4.165, 2.197, 18.791], [3.898, 3.364, 22.812], [9.207, 7.304, 20.772], [2.078, 1.987, 20.387], [3.848, 6.212, 20.507], [2.228, 4.41, 16.775], [9.146, 0.598, 24.567], [3.898, 8.612, 22.814], [0.397, 0.632, 22.615], [3.938, 4.762, 18.925], [3.796, 7.34, 15.586], [7.396, 5.891, 22.619], [9.23, 8.248, 17.28], [2.36, 3.444, 15.012], [9.148, 3.04, 24.627], [5.646, 5.85, 24.571], [4.019, 2.444, 15.75], [7.398, 1.895, 24.196], [0.439, 5.952, 20.527], [7.397, 8.612, 22.812], [2.146, 0.596, 24.565], [3.896, 1.891, 24.198], [7.364, 0.824, 20.494], [2.208, 9.99, 20.98], [9.179, 4.734, 20.861], [5.062, 4.871, 16.428], [5.304, 6.462, 12.742], [5.694, 3.672, 15.105], [0.331, 1.064, 16.596], [1.469, 7.085, 16.506], [7.303, 2.361, 18.87], [7.641, 1.178, 17.197], [10.112, 6.699, 16.853], [9.027, 3.719, 19.071], [0.364, 7.368, 18.953], [5.922, 0.46, 17.124], [1.808, 8.653, 13.754], [6.942, 2.664, 16.133], [9.109, 8.639, 19.288], [0.909, 2.021, 15.146], [8.672, 5.288, 13.625], [2.373, 8.64, 15.396], [1.228, 4.466, 13.726], [7.478, 7.819, 19.113], [1.812, 1.791, 17.658], [8.043, 10.405, 18.754], [7.009, 4.865, 14.465], [1.058, 9.874, 16.394], [9.317, 2.106, 20.38], [9.16, 3.755, 13.049], [9.554, 2.341, 17.7], [8.975, 0.47, 16.118], [3.548, 10.106, 15.644]]}, "structure_after_r2SCAN": {"cell_angstrom": [10.5, 10.5, 30.0], "elements": "O O O O O O Si O O O O Si O Si O O O O O O Si Si O O O Si O O Si Si O O Si O O O Si Si O O O Si O Si O Si O O O O O Si Si Si O O Si Si O Si O Si O Si O O O Si O O O Si O Hf Hf O O Hf O Hf Hf O O Hf O O Hf O O O O O Hf Hf Hf O O O O O O Hf O Hf O O O Hf O Hf O Hf Hf Hf O O Hf O O O O O O Hf O O O O O O O O Hf O O O Hf Hf O O Hf Hf O O O O Nb Ta O O Nb Nb Ta O O O O Ta O Nb Ta O O O O O O O O O O O", "tags": "0111001010010010101010111001010000101100101101000110011100100100110111011222112211222222211111112221222212221112211111212111122211211221212221111111111111111111111111111111", "positions_angstrom": [[5.513, 0.102, 5.682], [9.757, 0.672, 10.037], [9.52, 5.175, 17.564], [6.281, 6.972, 10.287], [1.048, 9.253, 6.446], [4.401, 6.578, 8.571], [4.332, 3.49, 9.846], [0.268, 1.223, 5.641], [5.42, 0.263, 12.469], [9.171, 1.807, 7.627], [7.974, 6.078, 5.513], [4.668, 1.672, 12.324], [6.774, 4.021, 6.491], [9.333, 6.546, 8.255], [8.179, 0.372, 12.165], [2.059, 8.61, 8.76], [9.564, 8.863, 11.393], [5.366, 3.629, 8.573], [9.529, 6.718, 9.854], [2.837, 3.448, 9.133], [5.104, 7.678, 9.468], [8.251, 4.642, 6.292], [4.401, 4.637, 11.03], [7.942, 6.348, 12.126], [5.583, 2.643, 13.223], [6.03, 10.327, 8.696], [4.247, 4.987, 6.528], [6.542, 0.026, 10.191], [10.263, 1.562, 8.78], [2.46, 8.747, 10.302], [8.074, 7.434, 7.7], [4.642, 2.486, 6.274], [9.298, 1.867, 6.007], [9.106, 3.44, 5.57], [0.397, 0.439, 12.43], [2.879, 0.58, 6.181], [6.748, 10.202, 11.768], [1.36, 5.426, 12.296], [4.71, 0.629, 8.156], [7.489, 8.835, 5.586], [3.1, 1.434, 12.902], [4.408, 0.924, 6.566], [1.344, 7.764, 10.898], [1.867, 0.894, 11.889], [7.22, 0.104, 7.643], [4.176, 5.397, 12.472], [5.75, 8.758, 8.459], [9.016, 5.047, 7.681], [2.831, 7.26, 6.625], [1.62, 2.262, 11.116], [2.399, 10.251, 10.885], [1.318, 0.357, 6.562], [1.547, 7.996, 7.352], [1.481, 3.422, 10.033], [10.482, 6.368, 12.353], [1.274, 4.805, 10.809], [7.268, 7.373, 6.267], [4.265, 6.544, 6.949], [6.76, 8.663, 12.212], [5.257, 3.793, 6.96], [1.049, 0.831, 8.099], [6.569, 7.115, 11.859], [5.643, 7.14, 6.306], [7.098, 10.354, 6.031], [4.588, 2.148, 10.762], [4.009, 8.299, 10.494], [0.276, 7.023, 7.635], [9.621, 10.494, 11.515], [2.776, 6.188, 12.393], [0.184, 3.073, 9.174], [8.124, 0.929, 5.369], [10.284, 7.459, 11.084], [9.187, 9.862, 20.632], [0.499, 1.78, 23.86], [0.5, 7.035, 23.858], [5.752, 2.933, 24.282], [9.696, 5.991, 14.94], [2.418, 3.29, 18.599], [9.253, 8.185, 24.283], [9.25, 9.62, 22.754], [2.151, 8.6, 18.997], [3.478, 7.155, 18.294], [2.244, 8.183, 24.284], [7.499, 7.036, 23.863], [7.499, 0.531, 22.274], [3.999, 0.531, 22.272], [2.25, 4.369, 22.762], [5.75, 8.184, 24.291], [9.25, 5.742, 24.232], [5.679, 4.644, 20.66], [5.766, 1.99, 20.45], [7.41, 4.673, 18.786], [4.111, 0.725, 16.757], [3.598, 5.947, 16.672], [7.373, 6.242, 20.189], [0.58, 4.014, 18.947], [7.503, 3.257, 22.467], [4.0, 5.782, 22.276], [0.503, 5.774, 22.279], [4.015, 4.454, 13.828], [0.501, 3.248, 22.469], [3.999, 7.033, 23.863], [5.747, 0.493, 24.228], [2.248, 9.618, 22.753], [0.456, 9.896, 18.725], [0.5, 8.498, 22.46], [2.252, 5.74, 24.233], [5.751, 4.373, 22.757], [2.198, 7.219, 20.494], [4.088, 0.651, 20.117], [5.619, 7.12, 20.383], [5.749, 9.621, 22.759], [9.253, 4.371, 22.761], [5.743, 3.457, 19.074], [5.795, 10.022, 20.541], [2.309, 4.656, 20.581], [0.499, 0.749, 20.228], [3.579, 10.034, 18.432], [2.248, 2.93, 24.29], [4.261, 2.083, 18.47], [4.0, 3.256, 22.472], [9.324, 7.198, 20.447], [2.189, 1.865, 20.064], [3.958, 6.115, 20.177], [2.333, 4.303, 16.504], [9.248, 0.49, 24.227], [4.0, 8.504, 22.474], [0.499, 0.524, 22.275], [4.031, 4.656, 18.628], [3.921, 7.225, 15.255], [7.498, 5.783, 22.279], [9.357, 8.164, 16.962], [2.449, 3.298, 14.752], [9.25, 2.932, 24.287], [5.748, 5.742, 24.231], [4.142, 2.361, 15.529], [7.5, 1.787, 23.856], [0.545, 5.834, 20.194], [7.499, 8.505, 22.472], [2.248, 0.488, 24.225], [3.999, 1.783, 23.858], [7.45, 0.716, 20.168], [2.299, 9.869, 20.641], [9.25, 4.637, 20.537], [5.217, 4.782, 16.264], [5.38, 6.431, 12.705], [5.812, 3.608, 14.904], [0.439, 0.923, 16.304], [1.595, 7.006, 16.194], [7.407, 2.233, 18.562], [7.764, 1.047, 16.886], [10.252, 6.611, 16.585], [9.128, 3.597, 18.749], [0.476, 7.258, 18.628], [6.05, 0.31, 16.814], [1.984, 8.678, 13.432], [7.052, 2.545, 15.877], [9.2, 8.526, 18.964], [0.98, 1.891, 14.857], [8.785, 5.203, 13.381], [2.536, 8.566, 15.072], [1.322, 4.395, 13.528], [7.584, 7.682, 18.767], [1.905, 1.679, 17.352], [8.145, 10.284, 18.444], [7.14, 4.753, 14.245], [1.214, 9.742, 16.104], [9.422, 1.994, 20.064], [9.27, 3.722, 12.674], [9.649, 2.215, 17.382], [9.09, 0.331, 15.804], [3.724, 10.008, 15.319]]}, "run_times": ["melt and quench of 2 cells with the learned potential PET-MAD, 64 runs (172 atoms): 2,566 to 5,999 s each on 4 vCPUs (AMD EPYC, Intel Xeon).", "r²SCAN relaxation, 128 runs (172 atoms): 135 to 1,030 s each on 16 vCPUs (AMD EPYC, Intel Xeon).", "HSE06 single point, 4 runs (172 atoms): 442 to 1,088 s each on 16 vCPUs (AMD EPYC, Intel Xeon)."]}